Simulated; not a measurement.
{"formula": "Mg5NiAg", "space_group": "P4/mmm", "property": "plasma frequency and Fermi velocity", "method": {"name": "r²SCAN", "program": "The DFT code and BoltzTraP2 26.3.1", "known_error": "In our tests on 28 metals, its plasma frequencies missed the measured ones by 13% in the median and were mostly too high, most of all in the magnets Fe and FeSn, at 1.7 and 2.6 times the measured."}, "notes": ["BoltzTraP2 interpolated the bands from 360 irreducible k-points. The sums over the Fermi surface are at 300 K, without spin–orbit coupling. The plasma frequency is Drude's, unscreened. All electrons are taken to have one mean free path λ, which isn't calculated. Correlations that make electrons heavier are left out."], "values": {"plasma_frequency_eV": 6.72, "rms_fermi_velocity_1e5_m_per_s": 8.78, "resistivity_times_mean_free_path_1e-16_ohm_m2": 10.1, "lowest_plasma_frequency_eV": 6.68, "highest_plasma_frequency_eV": 6.82, "resistivity_times_mean_free_path_along_best_axis_1e-16_ohm_m2": 10.0, "resistivity_times_mean_free_path_along_worst_axis_1e-16_ohm_m2": 10.1}, "structure": {"cell": {"a": 4.388, "c": 7.008}, "sites": [["Mg", "1a", 0, 0, 0], ["Mg", "4i", 0, 0.5, 0.2936], ["Ni", "1b", 0, 0, 0.5], ["Ag", "1c", 0.5, 0.5, 0]], "relaxed_in": "r²SCAN", "starting_structure": "a calculated one from the Alexandria database"}, "ground_state": {"method": "r²SCAN", "program": "dft", "energy_above_hull_meV_per_atom": 84, "magnetic_order": "none"}, "notes_on_the_results": {"notes": ["The plasma frequency is 6.68 eV in the ab plane and 6.82 along c, with a root mean square of 6.72. On their own k-mesh, these sums have 0.43 states per eV and atom at the Fermi level.", "The resistivity times λ is 10.0 × 10⁻¹⁶ Ω m² in the ab plane and 10.1 along c, with a harmonic mean of 10.1."]}, "run_times": {"this_property": ["r²SCAN single point with band energies, 2 runs (7 atoms, 384 k-points): 12 s (bands at 72 k-points) and 14 s (bands at 147 k-points) on 4 vCPUs (AMD EPYC).", "r²SCAN single point with band energies, 3 runs (7 atoms, 384 k-points): from 8 s (bands at 360 k-points) to 9 s (bands at 320 k-points) on 16 vCPUs (AMD EPYC), summing to 25 s.", "BoltzTraP2, band interpolation and Boltzmann transport, 3 runs (7 atoms, 6 bands): from 10 s (72 irreducible k-points) to 14 s (360 irreducible k-points) on 4 vCPUs (Intel Xeon), summing to 35 s.", "Together these used 11 vCPU-minutes."]}}